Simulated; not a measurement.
{"formula": "Sr2Si5N8", "space_group": "Pmn2_1", "property": "an insulator's quasiparticle gap, as photoemission measures it", "method": {"name": "G₀W₀, starting from the crystal as relaxed in r²SCAN", "program": "dft", "settings": {"start": "PBE"}, "as_run": ["G₀W₀ from PBE, by the DFT code, on the structure that r²SCAN relaxed in the DFT code, with the screening's full dependence on frequency and without spin–orbit coupling or phonons."], "by_quantity": ["band gap, least direct gap: G₀W₀ from PBE"], "in_general": "One step of many-body perturbation theory corrects a starting functional's band edges for screened exchange and correlation. Excitons, phonons and spin–orbit coupling, which usually lower absorption edges, are left out. Started from r²SCAN it averaged 0.1 eV above 24 simple solids' measured gaps, and started from HSE06 0.3, scattering by 0.2. From r²SCAN, shallow filled d levels left gaps too narrow, by 1.4 eV in CuCl and 0.5 in ZnO, probably partly because our basis is incomplete. The DFT code calculates the quasiparticle levels. Our own scripts extrapolate them in plane waves and k-points, interpolate the corrections onto the crystal's denser bands, and for heavy atoms may estimate spin–orbit coupling from its effect in r²SCAN.", "caveats": ["One step of GW depends on its start. From PBE it usually leaves gaps too narrow, most with shallow filled d levels, or where it more than doubles PBE's gap."]}, "notes": ["G₀W₀ from PBE, by the DFT code, on the structure that r²SCAN relaxed in the DFT code, with the screening's full dependence on frequency and without spin–orbit coupling or phonons."], "caution": "Some of these results are doubtful; see the notes after them.", "values": {"band_gap_by_G₀W₀_from_PBE_in_eV": 4.87, "least_direct_gap_by_G₀W₀_from_PBE_in_eV": 4.9, "excess_of_the_least_direct_gap_over_the_band_gap_by_G₀W₀_from_PBE_in_eV": 0.03}, "structure": {"cell": {"a": 5.707, "b": 6.834, "c": 9.331}, "sites": [["Sr", "2a", 0, 0.117, 0], ["Sr", "2a", 0, 0.1285, 0.3682], ["Si", "2a", 0, 0.5801, 0.9071], ["Si", "2a", 0, 0.5982, 0.4663], ["Si", "2a", 0, 0.9453, 0.6907], ["Si", "4b", 0.2482, 0.6672, 0.1854], ["N", "2a", 0, 0.414, 0.5951], ["N", "2a", 0, 0.5746, 0.0965], ["N", "2a", 0, 0.8093, 0.8462], ["N", "2a", 0, 0.8255, 0.5299], ["N", "4b", 0.2473, 0.0872, 0.6964], ["N", "4b", 0.2494, 0.5559, 0.3573]], "relaxed_in": "r²SCAN", "starting_structure": "a calculated one from the Materials Project"}, "notes_on_the_results": {"notes": ["Band gap by G₀W₀: 4.87 eV, indirect, from a point near k = (0, 0.2, 0) to Γ. At their nearest, the two edges' k-points lie 0.18 Å⁻¹ apart. The least direct gap is 4.90 eV, at Γ. In r²SCAN the conduction-band bottom lies elsewhere, at the zone-boundary point k = (0, 0.5, 0). G₀W₀ puts the band there 0.14 eV above its own bottom. Here k is in the reciprocal axes of the conventional cell.", "In PBE, G₀W₀'s two edge states lie 3.27 eV apart. With bare exact exchange in place of PBE's exchange and correlation they would lie 11.6 eV apart, so screening takes back 6.7 eV. The quasiparticles' weights Z are 0.78 at the top and 0.83 at the bottom.", "Convergence: 16 k-points, with the screening and the empty bands cut off at 100 eV, give an unconverged 4.40 eV. Extrapolating the mesh, from 8 and 16 points, changes that by 0.00 eV. Extrapolating the basis, by runs with harder PAW files and cutoffs of up to 260 eV on a coarser mesh, and by a remainder that is fitted to higher cutoffs in small cells, changes it by +0.47 eV. An edge lies between the mesh's points, where the correction is interpolated. The numerical error is about ±0.08 eV, mostly from the basis.", "Spin–orbit coupling changes r²SCAN's gap by under 0.02 eV."], "on_the_method": {"caveats": ["An edge lies between the mesh's points, where the correction is interpolated. The numerical error is about ±0.08 eV, mostly from the basis."], "uncertainty_of_the_calculation": {"band gap": "0.08 eV"}}}, "run_times": {"this_calculation": ["G₀W₀@PBE quasiparticle energies with their ground state, 4 runs (30 atoms): from 1.9 min (2 k-points, 906 bands, 100 eV screening cutoff) to 14 min (2 k-points, 1,832 bands, 165 eV screening cutoff) on 4 vCPUs (AMD EPYC), summing to 29 min.", "G₀W₀@PBE quasiparticle energies with their ground state, 2 runs (30 atoms): 9.7 min (2 k-points, 3,545 bands, 260 eV screening cutoff) and 9.7 min (16 k-points, 906 bands, 100 eV screening cutoff) on 16 vCPUs (AMD EPYC).", "r²SCAN single point with band energies, 2 runs (30 atoms, 36 k-points): 14 s (bands at 2 k-points) and 31 s (bands at 1 k-point) on 4 vCPUs (AMD EPYC).", "r²SCAN+SOC single point with band energies (30 atoms, 36 k-points, with a search for the band edges over many further k-points): 94 s on 16 vCPUs (AMD EPYC).", "Together these used 7.6 vCPU-hours."]}}